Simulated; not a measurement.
{"material": "amorphous SiO₂/largely crystalline HfO₂ with an oxide layer of 50% Ce and 50% Nb", "family": "dipole layers between amorphous silica and largely crystalline hafnia", "design": {"dopant": "Nb", "codopant": "Ce", "share": 50}, "added_cations_1e14_per_cm2": {"Ce": 3.63, "Nb": 3.63}, "method": "Learned potentials made this structure. NEP89 quenched the two films, and PET-MAD relaxed them, and then, with every mass set to 25 u, melted the middle of the stack at 5000 K, held it at 3200 K for 4.5 ps, cooled it to 1400 K in 9 ps and then to 100 K, and relaxed it. r²SCAN at 500 eV (PAW, Γ point, dipole correction) then relaxed it for up to 12 steps, towards 0.12 eV/Å. Atoms tagged 0 stayed where the potentials put them, and those tagged 2 moved as one body. The undoped stacks' and crystalline oxides' values were calculated beforehand in the DFT code, with the same PAW files. A threshold shift is the vacuum step of a blank, which is the same stack with a layer of HfO₂, less this stack's.", "check_against_measurements": "This method missed its check: for six elements, differences between mean shifts were 0.32 V off, where 0.25 was allowed and predicting no change gives 0.44. That supports a large change's direction, and not its size. The other quantities are unchecked. No measured shift was compared for Ce. No measured shift was compared for Nb.", "limits": "There is no silicon channel, gate metal or fixed charge, and the layer was put at the interface by hand. The potentials have no explicit long-range electrostatics. PET-MAD's energies favour large dipoles more than r²SCAN's do, so it probably exaggerates differences between layers. The slab's free faces can set its gap. The melt's height is fixed by an assumed volume for each oxide, which the added thickness mostly repeats.", "note": "This is one small glass. Its step scatters from glass to glass by 0.6 to 1.2 V, depending on the layer, so only the mean of many is a prediction. A state's shares are as the DFT code divides it among the atoms, and another division would give other shares.", "zero_of_the_shifts": "The blank only adds HfO₂ to HfO₂, which should shift nothing, yet its vacuum step lies 0.26 ± 0.05 V from that of the stack with no layer, for an unknown cause. So the zero of these shifts is unsure by about that much, and those from the blank were mostly more negative than the measured ones.", "threshold_shift_of_all_cells_V": {"mean": -0.477, "standard_error": 0.052, "cells": 123, "mean_from_the_stack_with_no_layer": -0.204}, "r2SCAN": {"vacuum_step_hafnia_less_silica_eV": -0.582, "slab_gap_eV": 1.24, "highest_filled_state_shares": {"O": 0.95, "Si": 0.0, "Hf": 0.05, "Ce": 0.0, "Nb": 0.0}, "lowest_empty_state_shares": {"O": 0.05, "Si": 0.0, "Hf": 0.0, "Ce": 0.95, "Nb": 0.0}, "threshold_shift_V": -0.77, "largest_force_left_eV_per_angstrom": 0.756, "dopants": {"Ce": {"effective_coordination_number": 5.72, "oxygen_bond_angstrom": 2.264, "share_of_its_oxygens_on_Si": 0.3, "share_of_its_oxygens_on_Hf": 0.57}, "Nb": {"effective_coordination_number": 4.2, "oxygen_bond_angstrom": 1.888, "share_of_its_oxygens_on_Si": 0.31, "share_of_its_oxygens_on_Hf": 0.38}}, "Si_O_Si_bridges": 42, "oxygens_on_one_Si": 12, "O_O_bonds": 0}, "structure_from_the_learned_potentials": {"cell_angstrom": [10.5, 10.5, 30.0], "elements": "O O O O Si O O Si O Si O Si O O O O O Si Si O O Si Si Si O Si O O O Si O O O Si Si O O O Si O Si O O Si O Si O O Si O O O O O Si O O O O O O Si O Si Si O O O Si O O Si O O Hf O O O O O Hf O Hf Hf O O O Hf Hf O Hf Hf O O Hf Hf O O O O O O O O O Hf O O Hf Hf O O O O O O O Hf O O O Hf Hf Hf O Hf Hf O O O Hf O O O Hf O O O Hf O Hf O Hf O O O O Ce Nb Nb Ce O O O O Ce O Ce O O Nb O O O O O O O Nb O", "tags": "11101010110011101010101001111111010100000111000000000001100111001111000111221212221211212222211111112212122121221211212111211122221221122111212211111111111111111111111111", "positions_angstrom": [[2.689, 5.155, 11.734], [7.883, 8.087, 10.052], [7.238, 2.191, 17.041], [5.884, 2.443, 5.727], [9.767, 2.24, 10.846], [0.564, 1.267, 5.642], [5.522, 2.1, 14.976], [8.22, 1.629, 8.527], [8.8, 5.796, 9.328], [5.53, 6.982, 11.928], [4.979, 0.571, 7.493], [3.121, 4.092, 7.91], [3.71, 0.032, 11.926], [0.684, 9.528, 10.126], [0.637, 5.013, 10.11], [8.508, 2.124, 5.488], [9.24, 9.042, 11.982], [9.2, 8.319, 6.105], [1.718, 8.585, 9.236], [8.0, 7.351, 5.498], [5.483, 0.79, 10.127], [5.835, 0.018, 8.746], [8.406, 7.757, 11.558], [1.862, 1.843, 9.005], [3.276, 1.653, 5.858], [4.514, 8.027, 9.128], [8.394, 1.915, 10.067], [3.172, 4.993, 9.259], [9.422, 3.766, 11.332], [2.089, 5.624, 10.276], [9.319, 6.413, 11.713], [1.857, 7.2, 10.106], [7.012, 6.582, 7.776], [9.617, 5.235, 10.617], [3.934, 6.487, 6.397], [3.278, 9.071, 9.384], [9.583, 1.3, 7.724], [5.411, 6.386, 5.703], [4.66, 1.943, 6.677], [0.157, 7.94, 5.455], [6.974, 6.236, 6.174], [10.0, 0.996, 11.851], [3.1, 1.797, 9.995], [6.125, 3.015, 16.232], [1.915, 0.639, 7.913], [9.534, 1.0, 6.121], [1.792, 3.168, 8.042], [2.84, 7.321, 5.538], [8.152, 7.243, 8.736], [7.395, 0.229, 8.339], [2.162, 9.77, 5.652], [4.149, 7.168, 7.839], [7.429, 4.682, 5.856], [3.195, 5.057, 6.622], [1.643, 8.293, 6.035], [4.48, 2.582, 11.984], [5.048, 7.162, 10.384], [9.048, 9.944, 5.853], [7.467, 2.858, 7.769], [7.008, 7.547, 12.39], [5.635, 5.324, 12.082], [4.302, 1.064, 15.204], [4.41, 3.12, 7.766], [1.981, 0.748, 6.267], [4.204, 1.233, 11.033], [0.552, 2.091, 9.897], [5.761, 8.938, 8.754], [8.876, 5.709, 15.086], [7.337, 3.072, 6.161], [9.196, 7.953, 7.707], [1.437, 8.235, 7.632], [0.037, 9.958, 11.635], [0.484, 0.615, 20.474], [2.742, 1.47, 14.883], [2.223, 0.447, 24.117], [0.47, 6.845, 24.541], [4.634, 3.527, 16.877], [2.226, 9.693, 22.533], [4.002, 8.535, 20.87], [5.724, 9.701, 22.529], [9.222, 0.448, 24.115], [5.723, 7.174, 22.73], [7.51, 7.241, 19.187], [5.723, 0.45, 24.113], [3.966, 5.813, 20.708], [7.535, 0.598, 20.645], [5.723, 1.924, 22.723], [9.237, 9.996, 20.409], [7.474, 8.287, 23.013], [7.474, 4.405, 24.486], [5.722, 5.7, 24.118], [0.474, 3.033, 23.015], [3.974, 4.404, 24.489], [0.48, 3.294, 20.86], [7.509, 2.14, 19.183], [0.432, 2.157, 19.052], [4.041, 6.974, 17.052], [2.359, 9.275, 15.685], [3.891, 0.534, 20.46], [5.872, 0.842, 18.875], [0.473, 4.403, 24.486], [9.224, 7.169, 22.72], [0.436, 8.551, 20.814], [7.476, 6.847, 24.54], [7.416, 8.557, 20.788], [7.474, 3.037, 23.012], [2.223, 7.166, 22.727], [5.898, 3.415, 19.035], [3.972, 8.285, 23.017], [9.252, 4.729, 20.437], [7.473, 9.655, 24.488], [0.472, 9.653, 24.483], [2.158, 3.29, 18.91], [2.223, 1.916, 22.725], [7.507, 5.838, 20.712], [2.258, 8.538, 18.929], [3.971, 6.846, 24.545], [5.756, 4.758, 20.481], [9.224, 1.919, 22.725], [3.88, 4.675, 14.326], [3.982, 3.319, 20.857], [0.54, 7.219, 19.133], [3.972, 3.036, 23.015], [3.908, 7.196, 19.227], [5.543, 8.703, 18.746], [2.195, 9.91, 20.361], [2.222, 5.696, 24.118], [5.722, 4.452, 22.531], [3.972, 1.596, 24.541], [3.974, 9.654, 24.49], [2.223, 4.648, 20.433], [7.472, 1.598, 24.538], [9.22, 9.697, 22.53], [9.25, 3.356, 18.94], [5.71, 9.972, 20.389], [9.224, 4.446, 22.529], [0.473, 1.594, 24.544], [4.651, 10.126, 14.533], [4.783, 5.417, 15.983], [0.501, 5.822, 20.674], [9.223, 5.699, 24.112], [5.756, 6.158, 18.93], [0.474, 8.282, 23.012], [2.225, 4.445, 22.534], [1.096, 9.727, 12.795], [2.224, 6.03, 18.902], [4.021, 0.677, 16.802], [3.012, 9.084, 13.373], [1.8, 0.735, 16.501], [4.142, 4.338, 12.568], [5.077, 8.851, 16.51], [5.86, 6.974, 15.106], [0.174, 10.199, 16.139], [6.553, 4.508, 15.746], [0.703, 2.123, 16.902], [8.587, 10.075, 16.898], [1.499, 7.371, 14.142], [4.081, 2.124, 18.871], [7.544, 7.569, 17.105], [0.56, 7.284, 17.01], [7.847, 7.056, 15.311], [9.234, 6.186, 18.932], [2.024, 0.652, 18.456], [4.34, 7.478, 12.843], [6.781, 9.941, 16.025], [7.536, 3.318, 20.915], [9.168, 8.763, 18.801], [9.16, 8.471, 15.039], [0.657, 8.227, 15.483], [9.173, 0.84, 18.668]]}, "structure_after_r2SCAN": {"cell_angstrom": [10.5, 10.5, 30.0], "elements": "O O O O Si O O Si O Si O Si O O O O O Si Si O O Si Si Si O Si O O O Si O O O Si Si O O O Si O Si O O Si O Si O O Si O O O O O Si O O O O O O Si O Si Si O O O Si O O Si O O Hf O O O O O Hf O Hf Hf O O O Hf Hf O Hf Hf O O Hf Hf O O O O O O O O O Hf O O Hf Hf O O O O O O O Hf O O O Hf Hf Hf O Hf Hf O O O Hf O O O Hf O O O Hf O Hf O Hf O O O O Ce Nb Nb Ce O O O O Ce O Ce O O Nb O O O O O O O Nb O", "tags": "11101010110011101010101001111111010100000111000000000001100111001111000111221212221211212222211111112212122121221211212111211122221221122111212211111111111111111111111111", "positions_angstrom": [[2.742, 5.179, 11.785], [7.942, 8.122, 10.039], [7.801, 1.694, 17.128], [5.884, 2.443, 5.727], [9.778, 2.22, 10.86], [0.564, 1.267, 5.642], [6.046, 1.569, 15.11], [8.22, 1.629, 8.527], [8.813, 5.799, 9.335], [5.538, 6.996, 11.933], [4.979, 0.571, 7.493], [3.121, 4.092, 7.91], [3.899, 0.057, 12.079], [0.656, 9.497, 10.09], [0.645, 5.021, 10.191], [8.508, 2.124, 5.488], [9.308, 9.009, 12.036], [9.2, 8.319, 6.105], [1.718, 8.573, 9.233], [8.0, 7.351, 5.498], [5.49, 0.791, 10.121], [5.835, 0.018, 8.746], [8.41, 7.777, 11.56], [1.862, 1.843, 9.005], [3.276, 1.653, 5.858], [4.499, 8.039, 9.129], [8.416, 1.879, 10.07], [3.162, 4.964, 9.278], [9.407, 3.745, 11.338], [2.111, 5.613, 10.323], [9.271, 6.399, 11.733], [1.888, 7.186, 10.094], [7.012, 6.582, 7.776], [9.604, 5.224, 10.643], [3.934, 6.487, 6.397], [3.269, 9.088, 9.38], [9.583, 1.3, 7.724], [5.411, 6.386, 5.703], [4.66, 1.943, 6.677], [0.157, 7.94, 5.455], [6.974, 6.236, 6.174], [10.051, 0.965, 11.85], [3.062, 1.694, 10.044], [6.683, 2.54, 16.303], [1.915, 0.639, 7.913], [9.534, 1.0, 6.121], [1.792, 3.168, 8.042], [2.84, 7.321, 5.538], [8.152, 7.243, 8.736], [7.395, 0.229, 8.339], [2.162, 9.77, 5.652], [4.149, 7.168, 7.839], [7.429, 4.682, 5.856], [3.195, 5.057, 6.622], [1.643, 8.293, 6.035], [4.53, 2.63, 11.913], [5.001, 7.189, 10.406], [9.048, 9.944, 5.853], [7.467, 2.858, 7.769], [6.988, 7.617, 12.332], [5.689, 5.332, 12.032], [4.798, 0.586, 15.354], [4.41, 3.12, 7.766], [1.981, 0.748, 6.267], [4.234, 1.22, 11.059], [0.549, 2.11, 9.888], [5.757, 8.937, 8.754], [9.424, 5.338, 15.011], [7.337, 3.072, 6.161], [9.196, 7.953, 7.707], [1.437, 8.235, 7.632], [0.098, 9.926, 11.633], [1.046, 0.105, 20.682], [3.219, 0.922, 15.01], [2.816, -0.059, 24.34], [1.064, 6.339, 24.764], [5.243, 3.066, 17.008], [2.82, 9.187, 22.756], [4.614, 8.049, 21.106], [6.317, 9.195, 22.752], [9.816, -0.058, 24.338], [6.317, 6.668, 22.953], [8.077, 6.746, 19.373], [6.316, -0.056, 24.336], [4.556, 5.319, 21.016], [8.122, 0.149, 20.89], [6.316, 1.418, 22.946], [9.748, 9.492, 20.575], [8.068, 7.781, 23.236], [8.067, 3.899, 24.709], [6.316, 5.194, 24.341], [1.068, 2.527, 23.238], [4.568, 3.898, 24.712], [1.081, 2.787, 21.086], [8.097, 1.713, 19.459], [1.003, 1.69, 19.316], [4.588, 6.39, 17.254], [2.807, 8.844, 16.005], [4.472, 0.027, 20.594], [6.53, 0.347, 19.055], [1.067, 3.897, 24.709], [9.817, 6.663, 22.943], [0.951, 8.052, 20.914], [8.07, 6.341, 24.763], [7.986, 8.079, 21.014], [8.068, 2.531, 23.235], [2.817, 6.66, 22.95], [6.5, 2.957, 19.217], [4.566, 7.779, 23.24], [9.872, 4.304, 20.689], [8.067, 9.149, 24.711], [1.065, 9.146, 24.706], [2.775, 2.744, 19.144], [2.817, 1.41, 22.948], [8.11, 5.353, 20.92], [2.898, 8.031, 19.151], [4.565, 6.34, 24.768], [6.35, 4.262, 20.725], [9.818, 1.413, 22.948], [4.216, 4.446, 14.404], [4.605, 2.802, 21.059], [1.275, 6.643, 19.347], [4.566, 2.53, 23.238], [4.545, 6.685, 19.513], [6.026, 8.212, 18.9], [2.764, 9.421, 20.577], [2.816, 5.19, 24.341], [6.316, 3.946, 22.754], [4.566, 1.09, 24.764], [4.568, 9.148, 24.713], [2.873, 4.101, 20.676], [8.066, 1.092, 24.761], [9.814, 9.19, 22.753], [9.836, 2.943, 19.182], [6.296, 9.459, 20.575], [9.818, 3.94, 22.752], [1.067, 1.088, 24.767], [5.074, 9.634, 14.692], [5.32, 4.943, 16.046], [1.176, 5.302, 20.917], [9.816, 5.193, 24.335], [6.31, 5.684, 19.245], [1.068, 7.776, 23.235], [2.819, 3.939, 22.757], [1.266, 9.694, 12.689], [2.908, 5.464, 19.124], [4.53, 0.274, 16.967], [3.126, 9.101, 13.52], [2.305, 0.301, 16.742], [4.226, 4.345, 12.579], [5.306, 8.334, 16.662], [6.304, 6.542, 15.231], [0.627, 9.795, 16.412], [7.078, 3.988, 15.695], [1.246, 1.712, 17.114], [8.947, 9.956, 17.069], [1.665, 7.358, 14.225], [4.708, 1.631, 19.031], [8.046, 6.396, 17.363], [1.152, 6.72, 17.248], [8.311, 6.538, 15.574], [9.895, 5.843, 19.256], [2.556, 0.134, 18.649], [4.377, 7.431, 12.921], [7.221, 9.097, 16.372], [8.115, 2.845, 21.148], [9.268, 8.499, 18.813], [9.549, 8.078, 15.568], [1.028, 7.854, 15.842], [9.756, 0.449, 18.89]]}, "run_times": ["melt and quench of 2 cells with the learned potential PET-MAD, 64 runs (170 atoms): 2,594 to 6,460 s each on 4 vCPUs (AMD EPYC, Intel Xeon).", "r²SCAN relaxation, 128 runs (170 atoms): 470 to 13,228 s each on 16 vCPUs (AMD EPYC, Intel Xeon).", "HSE06 single point, 4 runs (170 atoms): 803 to 1,091 s each on 16 vCPUs (AMD EPYC)."]}